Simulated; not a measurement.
{"formula": "Cd4As2I3", "space_group": "Pa-3", "property": "relaxed structure and ground state", "method": {"name": "BEEF-vdW", "program": "VASP 6.6.1", "in_general": "The crystal is relaxed with density functional theory in VASP, a plane-wave PAW code, using BEEF-vdW, a nonlocal van der Waals functional that was trained on molecules, solids and surfaces, with spin. DFT starts from a learned potential's guess (PET-MAD or PET-OMat) where that lies near the starting structure, and from the starting structure too where the guess goes far. A few collinear magnetic orders are tried wherever a moment survives, and the relaxation keeps the starting symmetry unless such an order lowers it. All this is at 0 K, for perfectly ordered crystals, without zero-point energy, spin–orbit coupling or a Hubbard U. VASP gives the energies, forces and stresses, and our own optimiser moves the atoms and the cell, with the stress corrected for the finite cutoff.", "caveats": ["Spin–orbit coupling, which is left out, may narrow this gap. In our tests on 207 iodides, pooled over methods from PBE and r²SCAN to hybrids and G₀W₀, it took 0.2 eV off the gap in the median, and up to 0.5."]}, "values": {"volume_Å3_per_atom": 33.6, "density_g_per_cm3": 5.38, "formation_energy_eV_per_atom": -0.378, "band_gap_eV": 1.12, "least_direct_gap_eV": 1.12, "magnetic_order": "none"}, "structure": {"cell": {"a": 13.425}, "sites": [["Cd", "8c", 0.2205, 0.2205, 0.2205], ["Cd", "24d", 0.0044, 0.2421, 0.5336], ["As", "8c", 0.1075, 0.1075, 0.1075], ["As", "8c", 0.4469, 0.4469, 0.4469], ["I", "24d", 0.0623, 0.7407, 0.6859]], "relaxed_in": "BEEF-vdW", "starting_structure": "a measured one from the Crystallography Open Database", "before_relaxation": {"space_group": "Pa-3", "cell": {"a": 12.993}, "sites": [["Cd", "8c", 0.2176, 0.2176, 0.2176], ["Cd", "24d", 0.0048, 0.2417, 0.5341], ["As", "8c", 0.1033, 0.1033, 0.1033], ["As", "8c", 0.4467, 0.4467, 0.4467], ["I", "24d", 0.0631, 0.7433, 0.6862]]}}, "measured": ["Measured at an unlisted temperature: a = 12.993 Å (Gallay et al., Acta Crystallographica B, 1975; COD 1001624). The relaxed volume is 10.3% larger. In the measured cell, the relaxed fractional coordinates put every atom within 0.10 Å of its measured place."], "notes_on_the_results": {"notes": ["Relaxed Cd₄As₂I₃: space group Pa-3, 72 atoms in the primitive cell, 33.60 Å³ per atom, 5.38 g/cm³", "Neighbours: Cd1 has 1 As at 2.63 Å and 3 I at 3.00 Å [CdAsI₃, with angles of 90 and 125°]. Cd2 has 2 As at 2.64 and 2.67 Å (147° apart) and 2 I at 3.09 and 3.45 Å [CdAs₂I₂, with angles of 79 to 147°; 1 more I at 3.73 Å]. As1 has 4 Cd (1 at 2.63 and 3 at 2.64 Å). As2 has 1 As at 2.47 Å and 3 Cd at 2.67 Å. I has 3 Cd (1 at 3.00, 1 at 3.09 and 1 at 3.45 Å). The shortest Cd–Cd distance is 3.87 Å.", "Formation energy: −0.378 eV per atom, from hcp Cd (space group P6_3/mmc), grey As (space group R-3m) and solid I₂ (space group Cmce).", "Magnetism: no moments survive from a start with parallel spins.", "Band gap (BEEF-vdW): 1.12 eV, direct, at Γ. Spin–orbit coupling, which is left out, may narrow this gap. In our tests on 207 iodides, pooled over methods from PBE and r²SCAN to hybrids and G₀W₀, it took 0.2 eV off the gap in the median, and up to 0.5."]}, "run_times": {"this_calculation": ["The learned potential PET-MAD, first guess at the structure, which DFT may not use (72 atoms): 12 s on 4 vCPUs (Intel Xeon).", "VASP, BEEF-vdW single point, 2 runs (72 atoms): 26 min (4 k-points, spin-polarised, light settings) and 44 min (3×3×3 k-mesh) on 32 vCPUs (AMD EPYC).", "The learned potential PET-OMat, finite-difference Hessian to precondition DFT's relaxation (72 atoms): 16 s on 4 vCPUs (Intel Xeon).", "VASP, BEEF-vdW relaxation (72 atoms, 4 k-points, 3 steps): 64 min on 32 vCPUs (AMD EPYC).", "VASP, BEEF-vdW single point with band energies (72 atoms, 4 k-points, bands at 27 k-points): 2.2 h on 32 vCPUs (Intel Xeon).", "Together these used 141 vCPU-hours."]}}